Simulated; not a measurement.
{"formula": "FeSe2", "space_group": "Pnnm", "property": "the elastic constants, and the bulk, shear and Young's moduli", "method": {"name": "small strains, starting from the crystal as relaxed in vdW-DF3-opt2", "program": "VASP 6.6.1", "run_in": "vdW-DF3-opt2", "as_run": ["VASP strained the relaxed crystal, in vdW-DF3-opt2."], "in_general": "The cell is strained slightly along each independent direction, its atoms are relaxed, and the elastic constants are read from the stresses, in the ground state's own method and magnetic order. The moduli are Hill's means for a dense polycrystal at 0 K. They say how a perfect crystal gives at first, and nothing of when it yields or breaks. Our DFT code, VASP or ABINIT gives the forces and stresses, and our own scripts fit the constants to them. Outside our DFT code they also relax the atoms, and they correct VASP's stress for its cutoff."}, "notes": ["VASP strained the relaxed crystal, in vdW-DF3-opt2."], "structure": {"cell": {"a": 4.783, "b": 5.752, "c": 3.573}, "sites": [["Fe", "2a", 0, 0, 0], ["Se", "4g", 0.2182, 0.3665, 0]], "relaxed_in": "vdW-DF3-opt2", "starting_structure": "a measured one from the Crystallography Open Database"}, "values": {"bulk_modulus_in_GPa": 128, "shear_modulus_in_GPa": 96, "Young's_modulus_in_GPa": 231}, "notes_on_the_results": {"notes": ["Elastic constants in GPa (atoms relaxed under strains of about 1%, x along a and y in the plane of a and b): C₁₁ = 228, C₁₂ = 49.4, C₁₃ = 91.8, C₂₂ = 305, C₂₃ = 46.1, C₃₃ = 244, C₄₄ = 72.3, C₅₅ = 107, C₆₆ = 120.", "A polycrystal, by Hill's mean: bulk modulus 128 GPa, shear modulus 96.3 GPa, Young's modulus 231 GPa, Poisson's ratio 0.20."]}, "run_times": {"this_calculation": ["The learned potential PET-OMat, finite-difference Hessian to precondition DFT's relaxation, 6 runs (6 atoms): 8 to 9 s each on 4 vCPUs (Intel Xeon), summing to 50 s.", "VASP, vdW-DF3-opt2 relaxation in a fixed cell for the elastic constants, 6 runs (6 atoms, 3,192 k-points): from 6.1 min (3 steps) to 19 min (2 steps) on 16 vCPUs, summing to 69 min.", "Together these used 19 vCPU-hours."]}}